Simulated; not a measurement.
{"step": "Cu(P(CH3)3)(acac)* → Cu(P(CH3)3)* + acac*", "abbreviations": {"acac": "acetylacetonate, C5H7O2"}, "face": "θ-CuAl₂(101)", "about": "Part of a network of reactions for the thermal atomic layer deposition of CuAl2 on itself. The slab was cut from the crystal at rev-vdW-DF2's lattice (a = 6.044, c = 4.870 Å), and is 6.3 Å thick, with its lowest 42% of atoms held and Al and Cu outermost. In rev-vdW-DF2 its surface energy is 20% above that of the lowest face that was tried, (001), at chemical potentials midway between those of the film's equilibria with its two neighbouring solids. In rev-vdW-DF2's tests of this slab with Cl, CO and an adatom, a finer k-mesh than the energies' moved an energy of adsorption by up to 0.03 eV (2.5%), a wider cell (where the site was the same) by 0.01 eV (1.1%), and more held layers by 0.11 eV (10.4%), where the percentages are of those energies' mean size. By rev-vdW-DF2's static energies this ending would take up more Al even at the film's Al-poor limit, so a lone fragment here binds to a face that would probably be partly covered. The film is taken to be this form of the crystal, though it may grow in another, or be amorphous.", "method": "Plane-wave PAW DFT in our DFT code. rev-vdW-DF2 made the structures and vibrations, from starts that learned potentials proposed, and r²SCAN+rVV10, optB88-vdW and RPBE are single points on those structures. optB88-vdW is close kin to rev-vdW-DF2, so their agreement shows little, and RPBE has no dispersion, so it binds large fragments too weakly. A star marks what is adsorbed. Each fragment is alone in its cell on a clean face, where a film that grows is crowded and rough. Energies are electronic, with no zero-point energy unless they say so. The slab is Al64Cu32, with its lowest 40 atoms held, in a cell of 1.88 nm² by 25 Å, with a dipole correction. Its k-mesh is 2×2 shifted for structures and 2×2 shifted for energies, which are extrapolated from a Gaussian smearing of 0.2 eV. Each energy had a search for lower electronic states. rev-vdW-DF2's also tested for a magnet, and the other methods have spin only where it found one. Wavenumbers are with the slab held still, so by the reduced mass the stretch of a bond to one of its atoms is too low, by up to about half where that atom is much the lighter. Reactants and products are each at their lowest found, and apart, from runs that aren't among those timed here. For a metal complex that any cycle doses, a whole silane, H2, O2, O3 and N2O, that is only among the forms in which it lands from the gas. Free molecules and solids were relaxed in rev-vdW-DF2 too, in cells and meshes of their own, and each method has one cutoff for them and the slab. Atoms count as bonded within 1.22 times the sum of their covalent radii plus 0.1 Å, and hollows of different stacking aren't told apart.", "search": "The learned potential PET-MAD began 32 scans, and refined the lowest, which it also tried at 24 other places. Another learned potential climbed from 32 copies of the lowest tops. DFT tried 5 of the lowest paths, and a lower one may exist. Moves between sites and conformers are taken to be faster than the step. One calculator jumped between all these structures, which is the likely cause of any warning on its trajectory's energy.", "known_errors": ["Against 15 barriers of small molecules on Ru, Rh, Ir and NiAl, derived from measurements (three are those of functionals that match molecular beams, one of them RPBE), the mean absolute error was 0.41 eV (46% of the mean size) in rev-vdW-DF2, 0.50 (55%) in r²SCAN+rVV10, 0.35 (39%) in optB88-vdW and 0.16 (18%) in RPBE. On average rev-vdW-DF2 put the 7 from the gas 0.56 eV (77%) too low, the 5 splittings on the surface 0.29 eV (31%) too low and the 3 recombinations 0.28 eV (22%) too high. In rev-vdW-DF2, 29 differences between them of over 0.2 eV (0.87 on average) were 58% off, and 86% had the right sign. So rev-vdW-DF2 missed our pass mark (0.2 eV and 25%, with differences under 50% off and 85% right in sign). RPBE met it. Trends between faces are barely tested. No measured case had a halogen, a precursor or a large ligand, or was on Mo or a silicide.", "In all 26 whole reactions that were checked against tabulated enthalpies (of metal halides, carbonyls and RuO₄), all four methods put the way from the gaseous precursor to the film too far uphill, by a mean 1.6 to 1.9 eV a molecule (47% to 57% of the mean size). Their spread doesn't show this error, and how it's shared among the steps is unknown.", "A random 162 steps were searched again on PET-MAD alone, about three times as hard and from another seed. In rev-vdW-DF2 its top was over 0.1 eV lower (about 14% of a typical barrier) in 24, and that much higher in 11. Only 10 of the lower ones were converged saddles that lead to the products, and those were at most 0.5 eV lower.", "As a test of the program alone, VASP made r²SCAN+rVV10 single points on the same structures for 1099 steps of smaller fragments without spin. Its barriers differed from our DFT code's by a mean 0.004 eV (0.6% of their mean size), and by at most 0.03."], "outcome": "On the lowest proposed path DFT found no saddle, and its start relaxed straight to the products. The top is no stationary point: DFT relaxed it with its reacting coordinates held where PET-MAD's path was highest, and with springs on any other bond within the adsorbate that was about to part.", "top_above_the_reactants_eV": {"rev-vdW-DF2": 0.02, "r²SCAN+rVV10": -0.05, "optB88-vdW": 0.07, "RPBE": 0.19, "range": "0.24 eV, of values near zero (0.12 eV without RPBE)"}, "top_above_the_free_molecule_eV": {"rev-vdW-DF2": -2.66, "r²SCAN+rVV10": -3.09, "optB88-vdW": -2.79, "RPBE": -0.71, "range": "2.38 eV, 103% of their mean size (0.43 eV without RPBE)", "signs": "agree"}, "reaction_energy_eV": {"rev-vdW-DF2": -1.12, "r²SCAN+rVV10": -1.24, "optB88-vdW": -1.04, "RPBE": -1.22, "range": "0.20 eV, 17% of their mean size (0.20 eV without RPBE)", "signs": "agree"}, "rates": {"about": "By transition-state theory, at kT/h over the highest in free energy of the top and the two sides, with no tunnelling, diffusion or count of equivalent paths. Where two fragments meet, a constant is per site, and is to be multiplied by both coverages. The adsorbate's atoms vibrate harmonically on a rigid slab, with imaginary modes and those under 50 cm⁻¹ raised to that, which understates the entropy of what is loosely bound.", "°C": [200, 300, 400], "forward": {"rev-vdW-DF2_zero_point_change_to_the_top_eV": -0.01, "rev-vdW-DF2_prefactor_over_the_top_at_300_°C_per_s": "8.3e+11", "log10_rate_constant_per_s": {"rev-vdW-DF2": [11.8, 11.8, 11.8], "r²SCAN+rVV10": [12.6, 12.5, 12.4], "optB88-vdW": [11.3, 11.4, 11.5], "RPBE": [10.0, 10.4, 10.6], "range": [2.6, 2.1, 1.8], "range_without_RPBE": [1.3, 1.1, 0.9]}}, "backward": {"rev-vdW-DF2_zero_point_change_to_the_top_eV": -0.02, "rev-vdW-DF2_prefactor_over_the_top_at_300_°C_per_s": "6.5e+11", "log10_rate_constant_per_s": {"rev-vdW-DF2": [0.0, 2.0, 3.5], "r²SCAN+rVV10": [-0.5, 1.6, 3.1], "optB88-vdW": [0.3, 2.3, 3.7], "RPBE": [-2.9, -0.4, 1.5], "range": [3.2, 2.7, 2.2], "range_without_RPBE": [0.8, 0.7, 0.6]}}, "from_the_gas": {"about": "Of an ideal gas that is trapped at every collision, and then either leaves or takes this step, on 15 sites a nm².", "collisions_per_site_and_s_at_10_Pa": [5200.0, 4700.0, 4400.0], "log10_chance_per_collision": {"rev-vdW-DF2": [0.0, 0.0, 0.0], "r²SCAN+rVV10": [0.0, 0.0, 0.0], "optB88-vdW": [0.0, 0.0, 0.0], "RPBE": [-0.3, -1.2, -1.9], "range": [0.3, 1.2, 1.9], "range_without_RPBE": [0.0, 0.0, 0.0]}}}, "in_rev-vdW-DF2": {"apart": {"Cu(P(CH3)3)(acac)*": "Cu to 2 Al and 1 Cu; O to 1 Al (×2)", "Cu(P(CH3)3)*": "Cu to 5 Al and 1 Cu", "acac*": "O to 1 Al (×2)"}, "along_the_path": {"top": {"eV_against_the_top_on_the_structures_mesh": 0.0, "parting_Cu1–O15_Å": 2.44, "bonded": "Cu to 3 Al and 1 Cu; O to 1 Al and 1 Cu; O to 1 Al"}, "after": {"eV_against_the_top_on_the_structures_mesh": -0.68, "parting_Cu1–O15_Å": 3.62, "bonded": "Cu to 5 Al and 1 Cu; O to 1 Al (×2)"}}, "at_the_top": {"bonds_to_the_slab_Å": {"Cu1–Cu(s)": [2.49], "Cu1–Al(s)": [2.5, 2.58, 2.72], "O7–Al(s)": [1.87], "O7–Cu(s)": [2.21], "O15–Al(s)": [1.9]}, "own_bonds_Å": {"C2–C6": 1.49, "C6–O7": 1.31, "C6–C8": 1.4, "C8–C10": 1.4, "C10–C11": 1.49, "C10–O15": 1.31, "Cu1–P20": 2.32, "C16–P20": 1.84, "P20–C21": 1.83, "P20–C25": 1.83}, "bader_charge_e": -1.34, "bader_charges_e": {"Cu1": -0.37, "C2": 0.01, "C6": 0.66, "O7": -1.33, "C8": -0.04, "C10": 0.66, "C11": 0.01, "O15": -1.31, "C16": -0.51, "P20": 1.52, "C21": -0.53, "C25": -0.54}, "work_function_eV": {"clean": 4.58, "with_it": 3.38}, "d_band_centre_of_the_bonded_atoms_when_clean_eV": -3.3, "largest_move_of_a_slab_atom_Å": 0.41, "wavenumbers_cm-1": "25i 39 44 59 63 69 81 99 113 124 136 139 153 162 182 187 194 194 208 219 232 240 248 269 272 324 403 440 494 543 608 641 660 701 710 768 787 816 825 914 924 928 929 933 984 997 1002 1003 1152 1260 1261 1272 1284 1297 1343 1347 1365 1391 1400 1402 1404 1406 1407 1417 1418 1425 1452 1512 2874 2894 2930 2932 2946 2954 2986 3010 3015 3018 3024 3028 3044 3045 3058 3104", "structure_Å": "Cu1 0.00 0.00 0.74; C2 -4.69 -2.72 3.03; H3 -5.63 -2.84 2.46; H4 -4.12 -3.66 2.89; H5 -4.93 -2.59 4.09; C6 -3.92 -1.58 2.47; O7 -3.52 -1.71 1.23; C8 -3.66 -0.41 3.19; H9 -4.10 -0.30 4.18; C10 -2.84 0.63 2.72; C11 -2.68 1.92 3.42; H12 -3.29 2.67 2.88; H13 -3.01 1.89 4.47; H14 -1.64 2.28 3.36; O15 -2.23 0.55 1.55; C16 0.13 0.15 4.37; H17 -0.95 0.20 4.52; H18 0.59 -0.34 5.24; H19 0.53 1.17 4.28; P20 0.53 -0.81 2.85; C21 -0.17 -2.45 3.26; H22 0.20 -2.81 4.23; H23 -1.27 -2.38 3.29; H24 0.11 -3.18 2.48; C25 2.33 -1.06 3.09; H26 2.72 -1.75 2.33; H27 2.85 -0.10 2.99; H28 2.52 -1.48 4.09; Al(s) -0.03 -0.19 -1.84; Al(s) -0.82 2.16 -0.70; Cu(s) 1.74 -1.40 -0.36; Al(s) 2.00 1.26 -0.10; Cu(s) -2.99 -3.19 -0.33; Al(s) -2.91 -0.39 0.06"}}, "notes": ["Whatever has over nine atoms other than H is in a wider cell than the rest. Each energy is taken against its own cell's clean slab.", "In r²SCAN+rVV10 the top lies below the reactants or the products, so the barrier is only the rise to the higher of those."], "run_times": ["a search for a fragment's poses with the learned potential PET-MAD (124 atoms): 2,509 s on 16 vCPUs (Intel Xeon).", "a search for a step's saddles with the learned potential PET-MAD (124 atoms): 2,430 s on 16 vCPUs (AMD EPYC).", "rev-vdW-DF2 search for a saddle and its ends in our DFT code, with the learned potential PET-MAD choosing the steps, 2 runs (124 atoms): 1,418 to 2,281 s each on 16 vCPUs (AMD EPYC, Intel Xeon).", "rev-vdW-DF2 relaxation of a slab in our DFT code (96 atoms): 142 s on 16 vCPUs (Intel Xeon).", "rev-vdW-DF2 single point on a slab in our DFT code, with a search for lower electronic states, 3 runs (96 to 124 atoms): 40 to 200 s each on 16 vCPUs (AMD EPYC, Intel Xeon).", "r²SCAN+rVV10 single point on a slab in our DFT code, with a search for lower electronic states, 2 runs (96 to 124 atoms): 131 to 136 s each on 16 vCPUs (AMD EPYC, Intel Xeon).", "optB88-vdW single point on a slab in our DFT code, with a search for lower electronic states, 2 runs (96 to 124 atoms): 31 to 44 s each on 16 vCPUs (AMD EPYC).", "RPBE single point on a slab in our DFT code, with a search for lower electronic states, 2 runs (96 to 124 atoms): 27 to 79 s each on 16 vCPUs (AMD EPYC, Intel Xeon).", "searches for saddles and their ends with a learned potential, and not DFT (124 atoms): 28 s on one shared H100.", "rev-vdW-DF2 force constants of an adsorbate by finite differences in our DFT code, 5 runs (124 atoms): 820 to 2,424 s each on 16 vCPUs (AMD EPYC, Intel Xeon)."]}